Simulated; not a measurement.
{"formula": "SrRhPdAl5", "space_group": "Imm2", "property": "Bader charges", "method": {"name": "r²SCAN, with Bader's analysis of the density", "program": "our DFT code", "known_error": "In our tests on over 100 crystals, our DFT code's and VASP's mean charges of an element differed by 0.01 e in the median, and by about 0.3 e at most, in perchlorates, where our DFT code's match a calculation with all the electrons."}, "notes": ["Sites are numbered by element in the order of the structure's list, and are given only where an element's atoms differ by 0.05 e or more.", "A Bader charge is not an oxidation state: in a salt it's usually smaller, and in an alloy it also counts how the atoms share the space.", "Our own script averages the atoms' charges, and gives any maximum of the density on a bond between two like atoms of a non-metal or metalloid to those atoms.", "Electrons between the atoms, as in an electride, count as an atom's unless the density has a maximum there."], "structure": {"cell": {"a": 4.113, "b": 7.312, "c": 10.004}, "sites": [["Sr", "2a", 0, 0, 0], ["Rh", "2b", 0, 0.5, 0.2336], ["Pd", "2b", 0, 0.5, 0.7614], ["Al", "2b", 0, 0.5, 0.9994], ["Al", "4d", 0, 0.185, 0.659], ["Al", "4d", 0, 0.1914, 0.3418]], "relaxed_in": "r²SCAN", "starting_structure": "a calculated one from the Open Quantum Materials Database"}, "values": {"mean_charges_e": {"Sr": 1.36, "Rh": -4.01, "Pd": -3.47, "Al": 1.22}, "charges_of_unlike_sites_e": {"Al1": 1.4, "Al2": 1.26, "Al3": 1.11}, "mean_basin_volumes_Å3": {"Sr": 19.1, "Rh": 36.4, "Pd": 34.3, "Al": 12.1}}, "ground_state": {"method": "r²SCAN", "program": "our DFT code", "energy_above_hull_meV_per_atom": 21, "magnetic_order": "none"}, "run_times": {"this_property": ["Our DFT code, r²SCAN single point with Bader charges (8 atoms, 576 k-points): 34 s on 4 vCPUs (AMD EPYC)."]}}